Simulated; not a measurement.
{"formula": "B2SeS2", "space_group": "I4_1md", "property": "dielectric response", "method": {"name": "r²SCAN perturbation theory, at 0 K", "program": "dft", "known_error": "In our tests against measurements, in r²SCAN, electronic permittivities of main-group and closed-shell compounds were typically 4% too high (65 crystals), and static ones under 20 were 4% off (85, mostly measured at room temperature)."}, "notes": ["The indices and the reflectance, at normal incidence, hold well below the gap and above the vibrations, and the polarisability is by Clausius and Mossotti's relation. A single permittivity is a mean over directions, and the single index and the reflectance follow from the mean electronic permittivity. The principal indices are listed lowest first, and the birefringence is their spread.", "Tensors have x along a and y in the plane of a and b, and a Born tensor is that of the atom at its site's listed position, with a row for each direction of the field.", "The listed frequencies are harmonic, at Γ and transverse, with each degenerate set given once. Stability away from Γ wasn't calculated.", "The static permittivity is for a cell that keeps its shape, so it leaves out any part from a piezoelectric strain.", "The remaining notes are on the crystal's structure and ground state.", "The gap in r²SCAN is typically 20 to 30% too narrow, by our tests."], "caution": "Some of these results are doubtful; see the notes after them.", "structure": {"cell": {"a": 6.008, "c": 8.811}, "sites": [["B", "8b", 0, 0.2235, 0], ["Se", "4a", 0, 0, 0.6168], ["S", "8b", 0, 0.2641, 0.2163]], "relaxed_in": "r²SCAN", "starting_structure": "a calculated one from the Alexandria database"}, "values": {"static_permittivity": 7.12, "electronic_permittivity": 6.17, "ionic_permittivity": 0.95, "refractive_index": 2.48, "principal_refractive_indices": [2.422, 2.514, 2.514], "birefringence": 0.092, "reflectance_below_the_gap": 0.181, "electronic_polarisability_Å3_per_formula_unit": 12.0, "static_permittivity_tensor": [[7.49, 0, 0], [0, 7.49, 0], [0, 0, 6.38]], "electronic_permittivity_tensor": [[6.32, 0, 0], [0, 6.32, 0], [0, 0, 5.86]], "born_charges_e": [{"site": "B", "mean": 1.39, "tensor": [[0.65, 0, 0], [0, 2.31, 0.12], [0, 0.45, 1.19]]}, {"site": "Se", "mean": -0.96, "tensor": [[-1.76, 0, 0], [0, -0.46, 0], [0, 0, -0.67]]}, {"site": "S", "mean": -0.91, "tensor": [[-1.09, 0, 0], [0, -0.77, -0.3], [0, -0.49, -0.86]]}], "infrared_active_frequencies_cm-1": [110, 190, 230, 260, 361, 414, 574, 596, 640, 724, 822], "permittivity_that_each_adds": [0.04, 0.0, 0.0, 0.0, 0.01, 0.0, 0.65, 0.04, 0.14, 0.04, 0.03], "other_optical_frequencies_cm-1": [166, 192, 311, 377, 492, 520, 559, 693, 748], "highest_polar_longitudinal_frequency_cm-1": 828}, "ground_state": {"method": "r²SCAN", "program": "dft", "energy_above_hull_meV_per_atom": 59, "magnetic_order": "none"}, "notes_on_the_results": {"notes": ["The k-mesh may be coarse for the vibrations. It wasn't refined further, since a small error in their forces would change the static permittivity by under 4%.", "Of the 0.95 that the ions add to the mean permittivity, 0.65 comes from the vibration at 574 cm⁻¹ (kinetic energy 82% B and 16% S) and 0.14 from that at 640 cm⁻¹ (84% B and 16% S). The polar vibrations' mean frequency, weighted by what each adds and taken over inverse squares, is 591 cm⁻¹. That leaves out those under 361 cm⁻¹, which together add only 0.05.", "The lowest optical vibration's kinetic energy is 86% Se and 11% S, and the highest one's 89% B and 10% S."]}, "run_times": {"this_property": ["r²SCAN DFPT Γ-point phonons, permittivity and Born charges with their ground state (10 atoms, 5×5×5 k-mesh, further k-points of its own for the field's response): 23 s on 16 vCPUs (AMD EPYC)."]}}